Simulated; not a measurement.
{"material": "amorphous Sb₃₄Ge₁₈Se₂₅Te₂₃", "nominal_atomic_percent": {"Ge": 18.0, "Sb": 34.0, "Se": 25.0, "Te": 23.0}, "how_its_cells_were_made": "A learned potential (a NEP) cooled 6 melts of about 100 atoms (starting temperature 1200 K) at 0.7 to 2.1 K/ps, under 0.3 GPa, and another, PET-MAD, annealed them. VASP, in r²SCAN+rVV10 without spin, then relaxed each glass's atoms and volume at 0 K. The melts were cooled under a load, which was chosen to bring six trial glasses near their measured densities. So fast a quench leaves more disorder than a real glass has, and the composition may really crystallise or unmix.", "cells": 6, "density": {"method": "The volume that VASP's r²SCAN+rVV10 gave after the learned potential's quench.", "known_error": "It was about 4% under the measured density in 32 chalcogenide glasses and films.", "g_per_cm3": 5.53}, "thermal_conductivity": {"method": "Calculated by the harmonic theory of Allen and Feldman, in r²SCAN+rVV10 without spin, by our plane-wave PAW DFT code. That relaxed each cell's atoms again at its volume, to 0.003 eV/Å, and found its force constants by perturbation theory, at 300 eV and Γ. They were interpolated to 4×4×4 wavevectors, with the long-ranged forces of the Born charges. Those forces are left out in cells 1, 3, 5 and 6, and the levels there are smeared by 0.05 eV. A mode's diffusivity sums its couplings to the others by the heat flux, and we gave that sum's delta function a Gaussian's standard deviation of 0.31 to 0.33 meV, which is four spacings of the lower half of the modes. The modes have Bose–Einstein statistics, and the structure is frozen at every temperature. Anharmonicity, the long free paths of sound waves, any electrons' heat and a film's interfaces are left out.", "known_error": "It usually reads low, and it failed its check on changes. For about 35 chalcogenide glasses and films at room temperature, it gave a median of about 0.75 of the measured value, and 0.6 to 1.15 for eight in ten. Most bulk selenides read about 0.7, as did Ge₂Sb₂Te₅, the best-measured film, while one laboratory's films and two Te-rich glasses mostly read high. It followed the changes among bulk Ge–Ga–Se glasses, but among like tellurides it did worse than assuming none. Other temperatures are unchecked, and many such glasses soften or crystallise below 600 K.", "numerical_tests": "In tests on about ten chalcogenide cells, another k-point moved the value at 300 K by up to 4%, and the recommended 500 eV by about 1% at most. Leaving out the Born charges' forces lowered it by 2 to 6%. VASP's force constants, with our own sum, gave 7% more in one cell. Twice the atoms moved GeSe₂'s by −1 ± 3%.", "cautions": ["Some of these results are doubtful; see the notes after them."], "at_300_k_w_per_m_k": 0.16, "its_standard_error_over_the_cells": 0.005, "by_cell_at_300_k_w_per_m_k": {"1": 0.161, "2": 0.175, "3": 0.149, "4": 0.145, "5": 0.177, "6": 0.154}, "thermal_diffusivity_at_300_k_mm2_per_s": 0.124, "by_temperature_w_per_m_k": {"100 K": 0.149, "150 K": 0.156, "200 K": 0.158, "250 K": 0.16, "300 K": 0.16, "400 K": 0.161, "500 K": 0.161, "600 K": 0.162}, "notes_on_the_results": {"cautions": ["In cell 5, some interpolated modes away from Γ are imaginary, and are left out.", "Cell 3: Its response to a field was very uneven, or off by over 10% by the program's estimate, so it was run again without the field."]}}, "minimum_thermal_conductivity": {"method": "Cahill and Pohl's formula, for comparison, with the speeds of sound from Voigt's averages of VASP's r²SCAN+rVV10 elastic constants. For those a learned potential proposed how the ions follow a strain.", "known_error": "It reads high. For about 35 chalcogenides, the value at 300 K was a median 1.3 times the measured one, and 1.1 to 2.1 for eight in ten. Such cells' Young's moduli average about 14% under the measured ones, so the speeds are probably a little low.", "longitudinal_and_transverse_speeds_km_per_s": [2.46, 1.35], "at_300_k_w_per_m_k": 0.29, "at_high_temperature_w_per_m_k": 0.29}, "thermodynamics": {"method": "Our harmonic sums over the same r²SCAN+rVV10 modes of our DFT code, at constant volume.", "known_error": "They weren't checked against measurements. They leave out anharmonicity, expansion, the glass transition and the configurational entropy.", "heat_capacity_j_per_g_k": {"100 K": 0.189, "150 K": 0.214, "200 K": 0.225, "250 K": 0.23, "300 K": 0.233, "400 K": 0.237, "500 K": 0.238, "600 K": 0.239}, "vibrational_entropy_at_300_k_j_per_k_and_mole_of_atoms": 45.9, "zero_point_energy_mev_per_atom": 20.9}, "vibrations": {"method": "Our sums over the same harmonic r²SCAN+rVV10 modes and Allen–Feldman diffusivities of our DFT code, with the cells pooled. A participation ratio is 1 where all atoms share a mode's energy equally.", "known_error": "They weren't checked against measurements. In four cells of various glasses, VASP's wavenumbers agreed within about 5 cm⁻¹ (root mean square). So small a cell describes the lowest band poorly, and overstates a localised mode's participation ratio.", "columns": ["per cent of the modes", "their mean diffusivity in mm²/s", "per cent of the conductivity at 300 K", "their mean participation ratio at Γ", "per cent of the infrared intensity at Γ, by the Born charges of cells 2 and 4"], "by_wavenumber_per_cm": {"0 to 20": [2.5, 0.518, 10.6, 0.4, 0.9], "20 to 40": [10.0, 0.302, 25.1, 0.48, 3.7], "40 to 60": [14.3, 0.209, 24.6, 0.49, 6.3], "60 to 80": [13.9, 0.149, 17.0, 0.46, 8.9], "80 to 100": [10.5, 0.106, 9.1, 0.37, 10.2], "100 to 120": [7.1, 0.07, 4.0, 0.24, 8.9], "120 to 140": [6.5, 0.051, 2.7, 0.19, 14.5], "140 to 160": [10.1, 0.041, 3.3, 0.21, 11.3], "160 to 180": [7.9, 0.036, 2.2, 0.18, 11.0], "180 to 200": [5.7, 0.019, 0.8, 0.1, 8.3], "200 to 220": [4.5, 0.012, 0.4, 0.07, 6.4], "220 to 240": [2.8, 0.008, 0.2, 0.05, 3.3], "240 to 260": [2.3, 0.005, 0.1, 0.04, 3.5], "260 to 280": [1.5, 0.003, 0.0, 0.04, 2.0], "280 to 300": [0.3, 0.0, 0.0, 0.03, 0.3], "300 to 320": [0.1, 0.001, 0.0, 0.02, 0.4]}}, "notes_on_the_results": {"remarks": ["1 of the 6 melts showed Bragg peaks at first, and ended amorphous only when cooled again, faster."]}, "run_times": ["r²SCAN+rVV10 relaxation, perturbation theory and Allen–Feldman sums in our DFT code, 4 runs (100 atoms): 763 to 1,126 s each on 16 vCPUs (AMD EPYC).", "r²SCAN+rVV10 relaxation, perturbation theory with a field and Allen–Feldman sums in our DFT code, 3 runs (100 atoms): 1,075 to 1,155 s each on 16 vCPUs (AMD EPYC)."]}